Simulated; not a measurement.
{"formula": "Rh2SnS3", "space_group": "P-3m1", "property": "Mössbauer parameters", "of": {"nucleus": "119Sn"}, "method": {"name": "r²SCAN", "program": "dft", "known_error": "In our tests its isomer shifts missed 27 measured ones by 0.12 mm/s on average, and its splittings were typically a quarter off, and too large for tin(II)."}, "notes": ["The parameters are for atoms at rest. Velocities are for the γ ray of 23.87 keV. The splitting has the sign of eQVzz, for the excited level's tabulated quadrupole moment Q of −132 mb (Stone, IAEA, INDC(NDS)-0833, 2021).", "The isomer shift is against CaSnO₃ or SnO₂, from the density at the nucleus by a straight line that is fitted to the measured shifts of 27 sites. How well it ranks similar crystals hasn't been tested.", "Spin–orbit coupling is left out, which can move the gradients at and beside Sn. In our tests it moved some heavy elements' by next to nothing, and Bi's in Bi₂Se₃ by over half."], "values": {"sites": {"Sn": {"isomer_shift_mm_per_s": 2.56, "quadrupole_splitting_mm_per_s": 0.8, "Vzz_1e21_V_per_m2": -9.62, "asymmetry": 0, "Vzz_axis": "along c"}}}, "structure": {"cell": {"a": 7.034, "c": 5.016}, "sites": [["Rh", "1a", 0, 0, 0], ["Rh", "3e", 0.5, 0, 0], ["Sn", "2d", "1/3", "2/3", 0.3613], ["S", "6i", 0.1727, 0.8273, 0.7574]], "relaxed_in": "r²SCAN", "starting_structure": "a calculated one from the Alexandria database"}, "ground_state": {"method": "r²SCAN", "program": "dft", "energy_above_hull_meV_per_atom": 101, "magnetic_order": "none"}, "notes_on_the_results": {"notes": ["By Löwdin's projections, Sn's valence shell holds 1.60 s and 1.95 p electrons, of which the p orbital along the axis of Vzz holds 0.70 electrons, and the two across it 0.62 each on average. These counts move charge from anions to cations, so they compare only between sites with like neighbours, and to about 0.03 electron. In our tests an imbalance of under 0.2 electron followed the gradient poorly. In a few test crystals an s electron was worth about +3.6 mm/s of shift, and a p electron −0.4."]}, "run_times": {"this_property": ["r²SCAN single point with electric field gradients (12 atoms, 1,125 k-points): 8 s on 16 vCPUs (AMD EPYC).", "r²SCAN single point with electric field gradients (12 atoms, 480 k-points): 30 s on 4 vCPUs (Intel Xeon).", "r²SCAN single point (12 atoms, 480 k-points): 44 s on 4 vCPUs (Intel Xeon).", "Together these used 7.1 vCPU-minutes."]}}